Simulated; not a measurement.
{"formula": "LaRu2Sn2", "space_group": "I4/mmm", "property": "orbital make-up of the electronic states", "method": {"name": "r²SCAN, with Löwdin's projections of the states", "program": "our DFT code", "known_error": "In our tests on 61 crystals, our DFT code and VASP agreed within 0.05 eV on a centre and 1 point on a share nine times in ten, but another choice of orbitals often changes a share by 10 to 60% of itself, and typically moves a centre by 0.1 eV, or by 0.3 for an early metal's d and 0.7 for a metal's p."}, "notes": ["Our DFT code projects the states on free atoms' orbitals, made orthogonal by Löwdin's method, and our own script averages over energy, so counts and shares are approximate.", "A shell's centre is the mean energy of the middle 80% of its filled states, over all its element's atoms, and its marks are the means around their 10% and 90% points. Its count includes its share of the bonds, so a formally empty shell has one too.", "Energies are from the Fermi level, and states are counted down to −12 eV, or −17 for La 5d, Sn 5s and Sn 5p. A shell may have gaps between its marks, so its centre is a mean and needn't be a level. Weight in a distant band can pull a mark far out, and the centre too.", "Densities of states are of both spins, and are converged to about 5%, except beside narrow peaks and in dips. Those at the Fermi level are averaged over about 0.1 eV, so beside a steep edge they take in its tail.", "The rest of the states lies in shells that aren't named, such as most elements' outer s, or in no orbital, as between the atoms. Most metals' empty p shells aren't projected on, so their neighbours' counts and shares take in part of that weight.", "The d shell of La is wide enough to take in part of the neighbours' states, so its weight in the filled states and at the Fermi level can be too high.", "The f shell of La is empty in the free atom, so its count is mixed in from other states, and its weight in the filled states and at the Fermi level depends much on the projection.", "These states are calculated without spin–orbit coupling, which would split Sn 5p."], "values": {"filled_shells": {"La 5d": {"electrons_per_atom": 1.9, "centre_eV": -2.25, "lower_mark_eV": -6.5, "upper_mark_eV": -0.4}, "La 4f": {"electrons_per_atom": 0.2, "centre_eV": -1.52, "lower_mark_eV": -4.0, "upper_mark_eV": -0.3}, "Ru 4d": {"electrons_per_atom": 7.6, "centre_eV": -1.78, "lower_mark_eV": -3.7, "upper_mark_eV": -0.6}, "Sn 5s": {"electrons_per_atom": 1.3, "centre_eV": -7.89, "lower_mark_eV": -9.0, "upper_mark_eV": -4.7}, "Sn 5p": {"electrons_per_atom": 2.7, "centre_eV": -2.9, "lower_mark_eV": -4.9, "upper_mark_eV": -1.0}}, "states_at_the_fermi_level_per_eV_per_atom": 0.47, "mean_states_per_eV_per_atom_in_ranges_from_the_fermi_level": {"−1.5 to 0 eV": 1.19, "−0.3 to 0 eV": 0.58, "0 to 0.3 eV": 0.48, "0 to 1.5 eV": 0.66}, "shares_at_the_fermi_level_percent": {"Ru 4d": 47, "La 5d": 24, "Sn 5p": 17, "Sn 5s": 3, "La 4f": 3, "the rest": 7}, "states_at_the_fermi_level_per_eV_per_atom_of_its_element": {"La 5d": 0.56, "La 4f": 0.064, "Ru 4d": 0.55, "Sn 5s": 0.034, "Sn 5p": 0.19}}, "structure": {"cell": {"a": 4.568, "c": 10.695}, "sites": [["La", "2a", 0, 0, 0], ["Ru", "4d", 0, 0.5, 0.25], ["Sn", "4e", 0, 0, 0.3638]], "relaxed_in": "r²SCAN", "starting_structure": "a calculated one from the Alexandria database"}, "ground_state": {"method": "r²SCAN", "program": "our DFT code", "energy_above_hull_meV_per_atom": 65, "magnetic_order": "none"}, "notes_on_the_results": {"notes": ["Within 1.5 eV of the Fermi level the density of states, per eV and atom and averaged over about 0.1 eV, is highest (1.81) at −1.10 eV. It stays above half of that from −1.78 to −0.53 eV, which reaches beyond those 1.5 eV. Within 1.5 eV of the Fermi level it is lowest (0.39) at +0.65 eV."]}, "run_times": {"this_property": ["Our DFT code, r²SCAN single point with density of states (5 atoms, 9×9×9 k-mesh, 16×16×16 k-mesh for the density of states): 57 s on 4 vCPUs (Intel Xeon)."]}}